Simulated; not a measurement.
{"formula": "SrCaPtAg", "space_group": "Amm2", "property": "orbital make-up of the electronic states", "method": {"name": "r²SCAN, with Löwdin's projections of the states", "program": "our DFT code", "known_error": "In our tests on 61 crystals, our DFT code and VASP agreed within 0.05 eV on a centre and 1 point on a share nine times in ten, but another choice of orbitals often changes a share by 10 to 60% of itself, and typically moves a centre by 0.1 eV, or by 0.3 for an early metal's d and 0.7 for a metal's p."}, "notes": ["Our DFT code projects the states on free atoms' orbitals, made orthogonal by Löwdin's method, and our own script averages over energy, so counts and shares are approximate.", "A shell's centre is the mean energy of the middle 80% of its filled states, over all its element's atoms, and its marks are the means around their 10% and 90% points. Its count includes its share of the bonds, so a formally empty shell has one too.", "Energies are from the Fermi level, and states are counted down to −12 eV. A shell may have gaps between its marks, so its centre is a mean and needn't be a level. Weight in a distant band can pull a mark far out, and the centre too.", "Densities of states are of both spins, and are converged to about 5%, except beside narrow peaks and in dips. Those at the Fermi level are averaged over about 0.1 eV, so beside a steep edge they take in its tail.", "The empty d shells of Sr and Ca are projected on for the shares, and not for the counts.", "The d shells of Sr and Ca are wide enough to take in part of the neighbours' states, so their weight at the Fermi level can be too high.", "These states are calculated without spin–orbit coupling, which would split Pt 5d."], "caution": "Some of these results are doubtful; see the notes after them.", "structure": {"cell": {"a": 4.521, "b": 4.176, "c": 11.224}, "sites": [["Sr", "2a", 0, 0, 0], ["Ca", "2b", 0.5, 0, 0.281], ["Pt", "2a", 0, 0, 0.7221], ["Ag", "2b", 0.5, 0, 0.576]], "relaxed_in": "r²SCAN", "starting_structure": "a calculated one from the Alexandria database"}, "values": {"filled_shells": {"Pt 5d": {"electrons_per_atom": 9.5, "centre_eV": -2.58, "lower_mark_eV": -3.6, "upper_mark_eV": -2.0}, "Ag 4d": {"electrons_per_atom": 9.9, "centre_eV": -5.29, "lower_mark_eV": -5.5, "upper_mark_eV": -4.5}}, "states_at_the_fermi_level_per_eV_per_atom": 0.38, "mean_states_per_eV_per_atom_in_ranges_from_the_fermi_level": {"−1.5 to 0 eV": 0.33, "−0.3 to 0 eV": 0.38, "0 to 0.3 eV": 0.41, "0 to 1.5 eV": 0.65}, "shares_at_the_fermi_level_percent": {"Sr 4d": 28, "Ca 3d": 16, "Pt 5d": 8, "Ag 4d": 1, "the rest": 46}, "states_at_the_fermi_level_per_eV_per_atom_of_its_element": {"Sr 4d": 0.42, "Ca 3d": 0.25, "Pt 5d": 0.13, "Ag 4d": 0.019}}, "ground_state": {"method": "r²SCAN", "program": "our DFT code", "energy_above_hull_meV_per_atom": 47, "magnetic_order": "none"}, "notes_on_the_results": {"notes": ["Within 1.5 eV of the Fermi level the density of states, per eV and atom and averaged over about 0.1 eV, is highest (0.97) at +1.35 eV. Within 1.5 eV of the Fermi level it is lowest (0.081) at −1.00 eV.", "The rest of the states lies in shells that aren't named, such as most elements' outer s, or in no orbital, as between the atoms. At the Fermi level it is so large that the named shells are a poor description. Most metals' empty p shells aren't projected on, so their neighbours' counts and shares take in part of that weight."]}, "run_times": {"this_property": ["Our DFT code, r²SCAN single point with density of states, 2 runs (4 atoms, 648 k-points, 4,335-point k-mesh for the density of states): 28 to 29 s each on 16 vCPUs (AMD EPYC).", "Of these, the runs added for the analysis of the shells (methods run: r²SCAN) used 7.7 vCPU-minutes.", "Of these, the runs added for the analysis of the Fermi level (methods run: r²SCAN) used 7.5 vCPU-minutes.", "A calculation may also rest on runs that weren't added for it."]}}